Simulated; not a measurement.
{"property": "adsorption energy", "adsorbate": "OH", "adsorbate_name": "hydroxyl radical", "adsorbate_formula": "HO", "surface": "bare β-Ga₂O₃(010)", "series": ["Adsorption of OHx on bare β-Ga₂O₃(010), changing the number of H", "Adsorption of the radicals CH3, NH2, OH and F on bare β-Ga₂O₃(010), changing the element", "Adsorption of OH on bare oxides, changing the oxide", "Adsorption of OH on β-Ga₂O₃(010), changing how the surface is ended"], "definition": "The energy of the slab with one adsorbate, less those of the relaxed clean slab and the free adsorbate, so that a negative one means binding. It has no zero-point, thermal or spin–orbit term.", "method": "Plane-wave PAW DFT, with a dipole correction and Gaussian smearing of 0.01 eV, extrapolated to none. r²SCAN+rVV10 relaxed the slabs at a cutoff of 570 eV with the Γ point. rev-vdW-DF2, RPBE-D3 and HSE06-D3 are self-consistent single points on those structures, at 510 eV. D3 is the dftd3 library's, with zero damping for RPBE and Becke–Johnson damping for HSE06. The free adsorbate is in a box, at Γ. The DFT code's cutoffs are the middle of a smooth edge, and its single points have its search for lower electronic states. Its runs with the adsorbate are spin-polarised, with the total moment held. This state may have a partly filled band, so it and the clean slab also had single points with a Γ-centred 3×3 mesh. Those raise its energy in r²SCAN+rVV10 by 0.08 eV (2% of the first value), and give the values here. The structures were relaxed on the first mesh, from which the levels, moments and other properties come too.", "slab": "The slab was cut from the bulk crystal, with 6 planes, of which the lowest 2 are held. Its back is bare and relaxed. Its cell has 48 Ga and 72 O, and one adsorbate on one side, which is 0.73 per nm².", "search": "The learned potential PET-MAD with D3 proposed poses from 80 starts and 24 further moves. DFT took a few steps in 3 trials, and went on to relax 1. The search was for the whole molecule, and didn't look for its reactions, whose products may lie much lower. Starts were put in contact, so a barrier may lie between the gas and a structure here.", "known_errors": "Against 25 measured energies of small molecules on bare MgO, TiO₂ and ZnO, r²SCAN+rVV10 passed our check. It missed them by 0.12 eV on average (20% of their mean), always binding too strongly, and changes between like cases by 0.08 eV (23%). The other methods' errors in the energies were 9% in rev-vdW-DF2, 17% in RPBE-D3, 24% in HSE06-D3 and 19% in ωB97M-V. None of those adsorbates was a radical or a reactive fragment, so this case counts as unchecked. In 76 adsorptions of molecules on silicon and, less often, its oxide and nitride, mostly weak ones, the mean differences from our values corrected to CCSD(T) were 8% (0.05 eV) for r²SCAN+rVV10, 10% for rev-vdW-DF2, 12% for ωB97M-V, 15% for RPBE-D3 and 17% for HSE06-D3. In 70 random cases, two searches that were at least as thorough as this one differed by over 0.05 eV in five (by up to 1.2 eV, or about 50%), and in a sixth only one of them found a minimum with the molecule whole. So a lower structure is missed in a few per cent or more. In 25 cases, 1.3 to 2 times the area moved the energy by 0.02 eV on average (1%), and 0.19 at most. In 27 cases on nine crystalline faces, a slab half as thick again moved it by 0.01 eV on average (1%) and 0.08 at most, but on rutile TiO₂(110) the thickness moved it by up to 0.3 eV (12%).", "notes": ["The energies here count from a higher, metastable form."], "doubts": ["Some of these results are doubtful; see the notes after them."], "adsorption_energy_eV": {"r²SCAN+rVV10": -3.3, "rev-vdW-DF2": -3.41, "RPBE-D3": -3.13, "HSE06-D3": null}, "why_null": {"HSE06-D3": "It was run only on the first mesh, which is too coarse for this state."}, "agreement": "The 3 functionals agree on the sign. They span 0.28 eV, or 8% of r²SCAN+rVV10's value.", "energy_from_the_free_adsorbate_on_the_first_mesh_which_is_too_coarse_eV": {"r²SCAN+rVV10": -3.38, "rev-vdW-DF2": -3.49, "RPBE-D3": -3.21, "HSE06-D3": -2.72}, "in_r²SCAN+rVV10": {"geometry": {"about": "A bond here is a distance within 0.4 Å of the sum of two covalent radii, or 0.3 Å with H.", "binding": "Its O is bonded to 2 Ga of the surface.", "bonds_to_the_surface": {"adsorbate O to surface Ga (which had bonds to 3 O)": {"ang": [1.93, 1.97], "bond_index_ICOBI": [0.53, 0.5]}}, "height_of_its_lowest_O_over_the_outermost_O_ang": 1.07, "its_most_changed_bonds_free_and_adsorbed_ang": {"O–H": [[0.973, 0.971]]}, "largest_move_in_the_slab_but_for_H_ang": {"Ga": 0.6}, "shortest_distance_to_its_periodic_images_ang": 11.09}, "parts_of_the_energy_on_the_first_mesh_eV": {"straining_the_slab": 1.92, "straining_the_adsorbate": 0.0, "joining_the_two_in_those_shapes": -5.3}, "rVV10's_term_within_the_whole_eV": -0.08, "bader_charges_e": {"net_on_the_adsorbate's_atoms": -0.62, "at_its_closest_bonds_before_and_after": {"adsorbate O": [-0.56, -1.23], "surface Ga (which had bonds to 3 O)": [1.85, 1.95]}}, "dipole_of_the_free_adsorbate_debye": 1.64, "shift_of_the_vacuum_level_on_adsorption_eV": 0.06, "moments_muB": {"free_adsorbate": 1.0, "clean_slab": 0.0, "slab_with_the_adsorbate": 1.0, "of_which_on_the_adsorbate_by_hirshfeld": 0.0, "largest_on_an_atom_of_the_slab": {"O": 0.19}}, "vibrations": {"about": "Harmonic and unscaled. The slab is fixed but for atoms bonded to the adsorbate (unless 6.5 or more times as heavy as their partner), so some modes are partly the slab's. The zero-point change is with all of it fixed. The adsorbed list has only modes with over 12% of their kinetic energy on the adsorbate. Modes against the surface are rough, and those under 100 cm⁻¹ aren't listed.", "free_per_cm": [3716], "adsorbed_per_cm": [3686, 1068, 692, 497, 447, 345, 314, 220, 205], "change_of_zero_point_energy_on_adsorption_eV": 0.17}, "structure": {"about": "In Å, from the slab's nearest atom, with z along the outward normal.", "cell_ang": [[11.595, 0.0, 0.0], [-2.913, 11.854, 0.0], [0.0, 0.0, 25.0]], "adsorbate": ["O -1.09 -1.13 1.11", "H -0.56 -1.89 1.41"], "nearest_atoms_of_the_slab": ["Ga 0.00 0.00 0.00", "Ga -2.41 -2.11 0.02", "O -1.09 -3.42 -0.06", "O -1.35 1.25 -0.09", "O 1.56 -3.04 0.04", "O 0.12 -1.07 -1.54", "O -2.53 -1.05 -1.52", "Ga 0.39 -2.98 -1.42", "O 1.63 0.70 0.17", "O -4.04 -2.78 0.19", "Ga -2.82 0.85 -1.41", "O -4.02 0.98 0.01", "Ga -1.25 -5.19 -0.40"]}}, "orbital_levels_from_the_vacuum_eV": {"about": "A thin slab's edges differ from a thick crystal's, and may be those of either face. An empty level within 1.2 eV of the vacuum is left out.", "r²SCAN+rVV10": {"clean_slab_over_the_whole_zone": {"highest_filled": -6.41, "lowest_empty": -4.49}, "free_adsorbate": {"highest_filled": -7.69, "lowest_empty": -5.34}, "with_the_adsorbate_on_the_mesh": {"highest_filled": -6.6, "lowest_empty": -6.59, "shares_of_those_on_the_adsorbate": [0.0, 0.0]}}, "HSE06": {"clean_slab_over_the_whole_zone": {"highest_filled": -7.19, "lowest_empty": -4.08}, "free_adsorbate": {"highest_filled": -8.82, "lowest_empty": -4.72}, "with_the_adsorbate_on_the_mesh": {"highest_filled": -6.67, "lowest_empty": -6.64, "shares_of_those_on_the_adsorbate": [0.0, 0.0]}}}, "notes_on_the_results": {"doubts": ["In HSE06, the DFT code gave the warnings gap_may_close and unstable_filling for the slab with the adsorbate.", "With the adsorbate the slab has little or no gap in r²SCAN+rVV10, so the energy may depend more than usual on the cell, the mesh and the functional."]}, "runs_below": "They are those on the slab with its adsorbate, and any that ran out of memory. The references' had like inputs, and are left out with their warnings. The first steps were stopped after six on purpose, which the DFT code can call a failure.", "run_times": ["search for poses with the learned potential PET-MAD-S 1.6.0 and D3 (122 atoms): 730 s on 16 vCPUs (AMD EPYC).", "r²SCAN+rVV10 first steps from several poses in the DFT code (122 atoms): 655 s on 8 vCPUs (AMD EPYC).", "r²SCAN+rVV10 forces at displaced structures, for vibrations, in the DFT code (122 atoms): 2,038 s on 8 vCPUs (AMD EPYC).", "r²SCAN+rVV10 single point (122 atoms): 491 s on 8 vCPUs (AMD EPYC).", "rev-vdW-DF2 and RPBE single points (122 atoms): 276 s on 8 vCPUs (AMD EPYC).", "HSE06 single point (122 atoms): 37 s on one H200.", "r²SCAN+rVV10 single point (122 atoms): 305 s on 32 vCPUs (AMD EPYC).", "rev-vdW-DF2 single point (122 atoms): 155 s on 32 vCPUs (AMD EPYC).", "RPBE single point (122 atoms): 122 s on 32 vCPUs (AMD EPYC)."]}